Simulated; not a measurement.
{"formula": "CoGa3", "space_group": "P4_2/mnm", "property": "Bader charges", "method": {"name": "r²SCAN, with Bader's analysis of the density", "program": "our DFT code", "known_error": "In our tests on over 100 crystals, our DFT code's and VASP's mean charges of an element differed by 0.01 e in the median, and by about 0.3 e at most, in perchlorates, where our DFT code's match a calculation with all the electrons."}, "notes": ["A Bader charge is not an oxidation state: in a salt it's usually smaller, and in an alloy it also counts how the atoms share the space.", "Our own script averages the atoms' charges, and gives any maximum of the density on a bond between two like atoms of a non-metal or metalloid to those atoms.", "Electrons between the atoms, as in an electride, count as an atom's unless the density has a maximum there."], "structure": {"cell": {"a": 6.179, "c": 6.404}, "sites": [["Co", "4f", 0.156, 0.156, 0], ["Ga", "4c", 0, 0.5, 0], ["Ga", "8j", 0.348, 0.348, 0.2577]], "relaxed_in": "r²SCAN", "starting_structure": "a measured one from the Crystallography Open Database"}, "values": {"mean_charges_e": {"Co": -0.57, "Ga": 0.19}, "mean_basin_volumes_Å3": {"Co": 12.9, "Ga": 16.1}}, "ground_state": {"method": "r²SCAN", "program": "our DFT code", "energy_above_hull_meV_per_atom": 0, "magnetic_order": "none"}, "run_times": {"this_property": ["Our DFT code, r²SCAN single point with Bader charges (16 atoms, 360 k-points): 98 s on 4 vCPUs (Intel Xeon)."]}}